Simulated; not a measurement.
{"formula": "PbO", "space_group": "Pmn2_1", "property": "orbital make-up of the electronic states", "method": {"name": "r²SCAN+rVV10, with Löwdin's projections of the states", "program": "our DFT code", "known_error": "In our tests on 61 crystals, our DFT code and VASP agreed within 0.05 eV on a centre and 1 point on a share nine times in ten, but another choice of orbitals often changes a share by 10 to 60% of itself, and typically moves a centre by 0.1 eV, or by 0.3 for an early metal's d and 0.7 for a metal's p."}, "notes": ["Our DFT code projects the states on free atoms' orbitals, made orthogonal by Löwdin's method, and our own script averages over energy, so counts and shares are approximate.", "A shell's centre is the mean energy of the middle 80% of its filled states, over all its element's atoms, and its marks are the means around their 10% and 90% points. Its count includes its share of the bonds, so a formally empty shell has one too.", "What a shell has below the lowest energy that is counted, as in the 2s bands of N, O and F, is left out, so its count can be short.", "Energies are from the valence-band top, and states are counted down to −12 eV, or −17 for Pb 6s. A shell may have gaps between its marks, so its centre is a mean and needn't be a level. Weight in a distant band can pull a mark far out, and the centre too.", "The shares of the highest filled and the lowest empty state are means over any states that are degenerate with them. Those within 0.3 eV can differ, since a flatter band nearby can outweigh that state.", "The rest of the states lies in shells that aren't named, such as most elements' outer s, or in no orbital, as between the atoms.", "These states are calculated without spin–orbit coupling, which would split Pb 6p.", "The remaining notes are on the crystal's structure and ground state.", "The gap in r²SCAN+rVV10 is typically 20 to 30% too narrow, by our tests.", "With spin–orbit coupling a gap in r²SCAN+rVV10 is usually too narrow, so it needn't be nearer the real one than the gap without."], "caution": "The crystal's structure or ground state is in some doubt; see the notes after the results.", "structure": {"cell": {"a": 3.489, "b": 6.042, "c": 3.567}, "sites": [["Pb", "2a", 0, 0.2292, 0], ["O", "2a", 0, 0.8657, 0.0882]], "relaxed_in": "r²SCAN+rVV10", "starting_structure": "a calculated one from the Alexandria database"}, "values": {"filled_shells": {"Pb 6s": {"electrons_per_atom": 1.7, "centre_eV": -5.99, "lower_mark_eV": -7.9, "upper_mark_eV": -0.8}, "Pb 6p": {"electrons_per_atom": 1.2, "centre_eV": -2.62, "lower_mark_eV": -5.6, "upper_mark_eV": -0.7}, "O 2p": {"electrons_per_atom": 4.9, "centre_eV": -2.28, "lower_mark_eV": -5.6, "upper_mark_eV": -0.7}}, "shares_within_0.3_eV_of_the_valence_band_top_percent": {"O 2p": 66, "Pb 6s": 19, "Pb 6p": 13, "the rest": 2}, "shares_within_0.3_eV_of_the_conduction_band_bottom_percent": {"Pb 6p": 69, "O 2p": 13, "Pb 6s": 1, "the rest": 17}, "shares_of_the_highest_filled_state_percent": {"O 2p": 70, "Pb 6s": 19, "Pb 6p": 9, "the rest": 2}, "shares_of_the_lowest_empty_state_percent": {"Pb 6p": 69, "O 2p": 13, "the rest": 18}}, "ground_state": {"method": "r²SCAN+rVV10", "program": "our DFT code", "energy_above_hull_meV_per_atom": 35, "magnetic_order": "none"}, "notes_on_the_results": {"notes": ["The remaining notes are on the crystal's structure and ground state.", "The crystal lies 35 meV per atom above another structure of this formula, a measured one (COD 9012701) in space group P4/nmm."]}, "run_times": {"this_property": ["Our DFT code, r²SCAN+rVV10 single point with density of states (4 atoms, 196 k-points, 2,304-point k-mesh for the density of states): 29 s on 4 vCPUs (AMD EPYC)."]}}